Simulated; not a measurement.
{"formula": "Sc5Mn", "space_group": "C2/m", "property": "magnetic moments under pressure", "method": {"name": "r²SCAN, from cells of slightly less and more volume with the shape and atoms relaxed, at 0 K", "program": "dft", "known_error": "In our tests of r²SCAN on three strongly magnetic metals, the net moment's fall with pressure was within 12% of the measured one in two of them, but three times too small in YFe₂, and in 29 crystals whose d ln m/d ln V was 1 or more, another meta-GGA found no magnetic order in half, and typically differed by a factor of two in the rest."}, "notes": ["The remaining notes are on the crystal's structure and ground state.", "r²SCAN can give a metal moments that are too large, or that the real one lacks, and can choose the wrong order."], "values": {"log_moment_slope_with_log_volume": 0.34, "hydrostatic_bulk_modulus_GPa": 56.1}, "structure": {"cell": {"a": 11.254, "b": 3.49, "c": 7.518, "beta": 110.18}, "sites": [["Sc", "2a", 0, 0, 0], ["Sc", "4i", 0.3327, 0, 0.1905], ["Sc", "4i", 0.3543, 0, 0.6459], ["Mn", "2c", 0, 0, 0.5]], "relaxed_in": "r²SCAN", "starting_structure": "a calculated one from the Alexandria database"}, "ground_state": {"method": "r²SCAN", "program": "dft", "energy_above_hull_meV_per_atom": 58, "magnetic_order": "antiferromagnetic"}, "notes_on_the_results": {"notes": ["With 2% less and more volume (steps of 0.02 in ln V), and the shape and atoms relaxed, in the same magnetic order, the pressure changes by +1.16 and −1.08 GPa, which is a bulk modulus of 56.1 GPa. Each 1% of volume changes a by 0.34%, b by 0.39% and c by 0.27%, and the angles too.", "The integral of the spin density's size, which is 1.26 μB per atom, changes by −0.69% when squeezed and by +0.65% when stretched, so d ln m/d ln V is 0.34."]}, "run_times": {"this_property": ["r²SCAN relaxation in a fixed cell, 7 runs (12 atoms, 400 k-points, spin-polarised): from 64 s (3 steps) to 3.2 min (4 steps) on 16 vCPUs, summing to 15 min."]}}